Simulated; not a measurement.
{"formula": "Sr2CmNbO6", "space_group": "P2_1/c", "property": "refractive index and optical absorption", "method": {"name": "r²SCAN by independent particles, moved to HSE06's gap, without excitons, local fields, phonons or spin–orbit coupling", "program": "dft", "known_error": "We have no test on magnets, and in our tests on 54 other crystals with direct gaps over 1.2 eV, it missed the refractive index measured below the gap by 3% on average."}, "notes": ["In a magnet one shift for all transitions is crude, and those within an ion's own shell, which colour many such crystals, are missing. If p, d or f levels of Cm form a band edge, spin–orbit coupling mixes them, which can brighten a weak or forbidden transition, though not one that parity forbids, and can shrink the spread between polarisations. r²SCAN misplaces the f levels of Cm, so the transitions from or to them are unreliable.", "Spin–orbit coupling, which is left out, narrows the band gap by an estimated 0.52 eV, and may move the onsets by as much.", "The onsets share the error of HSE06's gap. We have no test on such magnets, and in our tests on four magnetic dioxides of actinides HSE06 missed the measured gap by 0.3 eV on average.", "The remaining notes are on the crystal's structure and ground state.", "Nearly all the compounds of Cm from which the hull is built are copies of like elements' compounds, so a missing competing phase is likelier than usual.", "The gap in r²SCAN is typically 20 to 30% too narrow, by our tests.", "With spin–orbit coupling a gap in r²SCAN is usually too narrow, so it needn't be nearer the real one than the gap without.", "r²SCAN can choose the wrong magnetic order, or give one to a crystal that really has none."], "caution": "The crystal's structure or ground state is in some doubt; see the notes after the results.", "structure": {"cell": {"a": 5.855, "b": 5.987, "c": 10.168, "beta": 124.87}, "sites": [["Sr", "4e", 0.2602, 0.0438, 0.7491], ["Cm", "2a", 0, 0, 0], ["Nb", "2d", 0.5, 0, 0.5], ["O", "4e", 0.1778, 0.0327, 0.2704], ["O", "4e", 0.272, 0.6884, 0.0462], ["O", "4e", 0.3683, 0.2258, 0.0527]], "relaxed_in": "r²SCAN", "starting_structure": "a guess, made by putting other elements into another crystal's structure, with its cell estimated from like compounds, by learned potentials and a fit to DFT's volumes"}, "values": {"refractive_index_at_long_wavelengths": 2.05, "electronic_permittivity": 4.22, "refractive_index_at_589_nm": 2.11, "refractive_index_at_589_nm_by_polarisation": {"nearly perpendicular to the ab plane": 2.1, "at 4° from a": 2.11, "along b": 2.11}, "birefringence_at_long_wavelengths": 0.01, "birefringence_at_589_nm": 0.011, "abbe_number": 27, "onset_of_direct_absorption_at_1_per_μm_eV": 4.19, "onset_above_band_gap_eV": 0.14, "onset_of_direct_absorption_at_10_per_μm_eV": 4.31, "direct_absorption_at_589_nm_per_μm": 0, "efficiency_of_an_ideal_solar_cell_0.5_μm_thick_by_direct_absorption_percent": 0.0}, "ground_state": {"method": "r²SCAN", "program": "dft", "energy_above_hull_meV_per_atom": 0, "magnetic_order": "antiferromagnetic"}, "notes_on_the_results": {"notes": ["Every transition is moved up by 1.38 eV, which makes the least direct gap 4.05 eV, as in HSE06. That is also its band gap.", "The transition across r²SCAN's least direct gap is weak: its Kane energy 2|p|²/m is 0.12 eV, as a mean over polarisations. That is summed over the 2 transitions within about 0.03 eV of the lowest. The first transition at that point whose mean Kane energy is 1 eV or more lies 2.25 eV higher.", "Some polarisation reaches 1 per μm at 4.15 eV, and at 4.26 eV all of them do, a spread of 0.10 eV. The first polarisation lies along b and the last at 8° from a, 90° apart.", "Up to 11 eV, the mean ε₂, smoothed by 0.1 eV, has peaks of 2.4 at 5.0 eV, 7.1 at 6.7 eV and 5.2 at 9.9 eV.", "The remaining notes are on the crystal's structure and ground state.", "The ground state's band edges weren't searched for again with spin–orbit coupling, so its gap with that may be too wide."]}, "run_times": {"this_property": ["HSE06 single point with band energies (40 atoms, 12 k-points, bands at 5 k-points, spin-polarised): 9.7 min on 32 vCPUs (Intel Xeon).", "r²SCAN single point with independent-particle optics, 2 runs (40 atoms, 80 k-points, spin-polarised): 4.4 min (1 k-point for the optics, 172 empty bands) and 1.7 h (231 empty bands, k·p interpolation between the k-points) on 16 vCPUs (Intel Xeon).", "Together these used 34 vCPU-hours."]}}